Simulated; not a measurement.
{"formula": "Ac2RhSi3", "space_group": "Fmmm", "property": "electric field gradients and quadrupole couplings", "method": {"name": "r²SCAN", "program": "dft", "known_error": "In our tests on 74 crystals, 83 quadrupole couplings of various elements lay typically 10% from the measured ones, and within 25% four times in five, though small ones can be far off."}, "notes": ["The gradients are for atoms at rest. Vzz is the tensor's principal value of largest size. A site's number counts its element's sites in the structure's order.", "We haven't compared a gradient at Ac1 and Ac2 with measurement, so the known error doesn't cover it.", "The values leave out spin–orbit coupling."], "caution": "Some of these results are doubtful; see the notes after them.", "structure": {"cell": {"a": 8.457, "b": 9.13, "c": 14.605}, "sites": [["Ac", "8f", 0.25, 0.25, 0.25], ["Ac", "8h", 0, 0.2468, 0], ["Rh", "8i", 0, 0, 0.1665], ["Si", "8i", 0, 0, 0.333], ["Si", "16n", 0.2496, 0, 0.4163]], "relaxed_in": "r²SCAN", "starting_structure": "a calculated one from the Alexandria database"}, "values": {"sites": {"Ac1": {"Vzz_1e21_V_per_m2": -20.3, "asymmetry": 0.16, "Vzz_axis": "along b"}, "Ac2": {"Vzz_1e21_V_per_m2": -11.0, "asymmetry": 0.45, "Vzz_axis": "along b"}, "Rh": {"Vzz_1e21_V_per_m2": 17.0, "asymmetry": 0.07}, "Si1": {"Vzz_1e21_V_per_m2": 1.92, "asymmetry": 0.73}, "Si2": {"Vzz_1e21_V_per_m2": 2.21, "asymmetry": 0.44}}}, "ground_state": {"method": "r²SCAN", "program": "dft", "energy_above_hull_meV_per_atom": 7, "magnetic_order": "none"}, "notes_on_the_results": {"notes": ["At Rh, Si1 and Si2, a coarser mesh of k-points may change the gradient by up to a quarter, or by 0.04 × 10²¹ V/m² where it is small.", "The remaining notes are on the crystal's structure and ground state.", "The crystal lies 7 meV per atom above another structure of this formula, one built by analogy in space group P6/mmm."]}, "run_times": {"this_property": ["r²SCAN single point with electric field gradients, 2 runs (12 atoms): 7 s (360 k-points) and 26 s (720 k-points) on 16 vCPUs."]}}